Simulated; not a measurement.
{"series": "On surfaces of Al₂O₃ that end in a halide, SiCl(CH₃)₃ hands one Cl to a metal atom, and leaves with one of the surface's halogen atoms", "what_changes": "the face or the site", "about": "These values are gathered from the members' own records, and the series may have further members that aren't given here. A pair of members is compared in the methods that have both. The methods disagree on it if two put it in opposite orders, each by more than any stated margin, and it's otherwise too close to tell if one is within that margin. Signs are counted likewise. A percentage is null where the mean size is within the margin. Agreement between methods doesn't show that they're right.", "quantities": [{"quantity": "the barrier from the lowest earlier minimum on the surface to the saddle, in eV", "methods_and_checks": ["A model of a step in thermal atomic layer etching. Materials and reagents are varied systematically, so this pair needn't be a known or workable etch. A star marks what is bound to the surface. Each gas is the one written molecule, though some would condense or form dimers, as those of Al and Ga do strongly. Plane-wave PAW DFT on slabs in the DFT code, with no zero-point terms. A learned potential proposed the structures, r²SCAN+rVV10 converged them, and any other method is a single point on those. This sort missed our check against the temperatures at which chlorosilanes begin to exchange Cl for F on fluoride powders, which tests only an order. Over 14 cases, the path's highest point over the free reagent in r²SCAN+rVV10 put 16 of 22 like pairs (73%) in the measured order, where the mark was 75% and chance gives 50%. No other reagent or sort of surface was tested. Si(CH₃)₄, which doesn't react, lay above SiCl₄ on 5 of the 5 fluorides that have both values, where the mark was 5 of 6. No single step's measured barrier was found. RPBE has no dispersion term, so can put a state that dispersion binds, as it does a large adsorbed molecule, far too high. The methods' agreement is therefore also counted without it. A search with twice the effort and another seed led DFT to a highest saddle or a product over 0.1 eV lower in 8 of 28 repeated cases (by up to 1.19 eV), and to another sort of outcome in 3. On bare oxides alone, it found a lower one in 4 of 7. "], "members": [{"member": "amorphous Al₂O₃ with 7.2 F per nm²", "note": "F* + SiCl(CH₃)₃ → Cl* + SiF(CH₃)₃. Si goes to a terminal F of the same Al atom. It's on the prepared surface, which can rebuild to a lower form. Its own record lists a doubt. It counts from the gas bound at another site.", "r²SCAN+rVV10": 0.95, "HSE06-D3(BJ)": 1.03, "rev-vdW-DF2": 0.98, "RPBE": 1.1, "ωB97M-V": 0.99}, {"member": "fluorinated α-Al₂O₃(0001), with 10.2 F per nm²", "note": "F* + SiCl(CH₃)₃ → Cl* + SiF(CH₃)₃. Si goes to a terminal F of the same Al atom. In r²SCAN+rVV10 this path's own products lie 0.2 eV above the saddle. It's on the prepared surface, which can rebuild to a lower form. Its own record lists a doubt.", "r²SCAN+rVV10": 0.49, "HSE06-D3(BJ)": 0.51, "rev-vdW-DF2": 0.46, "RPBE": 0.47, "ωB97M-V": 0.47}, {"member": "fluorinated α-Al₂O₃(0001), with 15.3 F per nm²", "note": "F* + SiCl(CH₃)₃ → Cl* + SiF(CH₃)₃. Si goes to a bridging F of the same Al atom. The path also pulls the metal atom from its site. The path's last stretch only trades one F for another, and may not be needed. Its path ends far above the lowest product."}], "agreement": {"margin": 0.03, "all methods but RPBE": {"on_each_member's_sign": {"agree": 2, "disagree": 0}, "on_each_pair's_order": {"agree": 1, "disagree": 0}}, "all methods": {"on_each_member's_sign": {"agree": 2, "disagree": 0}, "on_each_pair's_order": {"agree": 1, "disagree": 0}}, "HSE06-D3(BJ) against r²SCAN+rVV10": {"on_each_member's_sign": {"agree": 2, "disagree": 0}, "on_each_pair's_order": {"agree": 1, "disagree": 0}, "mean_difference": 0.05, "mean_absolute_difference_as_percent_of_the_mean_size": 6.9, "mean_absolute_difference_in_changes_between_members_as_percent_of_their_mean_size": 13.0}, "rev-vdW-DF2 against r²SCAN+rVV10": {"on_each_member's_sign": {"agree": 2, "disagree": 0}, "on_each_pair's_order": {"agree": 1, "disagree": 0}, "mean_difference": 0.0, "mean_absolute_difference_as_percent_of_the_mean_size": 4.2, "mean_absolute_difference_in_changes_between_members_as_percent_of_their_mean_size": 13.0}, "ωB97M-V against r²SCAN+rVV10": {"on_each_member's_sign": {"agree": 2, "disagree": 0}, "on_each_pair's_order": {"agree": 1, "disagree": 0}, "mean_difference": 0.01, "mean_absolute_difference_as_percent_of_the_mean_size": 4.2, "mean_absolute_difference_in_changes_between_members_as_percent_of_their_mean_size": 13.0}, "RPBE against r²SCAN+rVV10": {"on_each_member's_sign": {"agree": 2, "disagree": 0}, "on_each_pair's_order": {"agree": 1, "disagree": 0}, "mean_difference": 0.065, "mean_absolute_difference_as_percent_of_the_mean_size": 11.8, "mean_absolute_difference_in_changes_between_members_as_percent_of_their_mean_size": 37.0}}}, {"quantity": "the largest rise on the whole way from the reactants to the products, any desorption included, in eV", "methods_and_checks": ["A model of a step in thermal atomic layer etching. Materials and reagents are varied systematically, so this pair needn't be a known or workable etch. A star marks what is bound to the surface. Each gas is the one written molecule, though some would condense or form dimers, as those of Al and Ga do strongly. Plane-wave PAW DFT on slabs in the DFT code, with no zero-point terms. A learned potential proposed the structures, r²SCAN+rVV10 converged them, and any other method is a single point on those. This sort missed our check against the temperatures at which chlorosilanes begin to exchange Cl for F on fluoride powders, which tests only an order. Over 14 cases, the path's highest point over the free reagent in r²SCAN+rVV10 put 16 of 22 like pairs (73%) in the measured order, where the mark was 75% and chance gives 50%. No other reagent or sort of surface was tested. Si(CH₃)₄, which doesn't react, lay above SiCl₄ on 5 of the 5 fluorides that have both values, where the mark was 5 of 6. No single step's measured barrier was found. RPBE has no dispersion term, so can put a state that dispersion binds, as it does a large adsorbed molecule, far too high. The methods' agreement is therefore also counted without it. A search with twice the effort and another seed led DFT to a highest saddle or a product over 0.1 eV lower in 8 of 28 repeated cases (by up to 1.19 eV), and to another sort of outcome in 3. On bare oxides alone, it found a lower one in 4 of 7. "], "members": [{"member": "amorphous Al₂O₃ with 7.2 F per nm²", "note": "F* + SiCl(CH₃)₃ → Cl* + SiF(CH₃)₃. Si goes to a terminal F of the same Al atom. It's on the prepared surface, which can rebuild to a lower form. In r²SCAN+rVV10 it is the leaving molecule's desorption (with any later settling of the surface), after the exchange, from the most strongly bound state that a separate search found, into which no path was calculated. Along the path alone it's 0.95 eV. Its own record lists a doubt.", "r²SCAN+rVV10": 1.22, "HSE06-D3(BJ)": 1.28, "rev-vdW-DF2": 1.11, "RPBE": 1.1, "ωB97M-V": 1.23}, {"member": "fluorinated α-Al₂O₃(0001), with 10.2 F per nm²", "note": "F* + SiCl(CH₃)₃ → Cl* + SiF(CH₃)₃. Si goes to a terminal F of the same Al atom. In r²SCAN+rVV10 this path's own products lie 0.2 eV above the saddle. It's on the prepared surface, which can rebuild to a lower form. In r²SCAN+rVV10 it is the leaving molecule's desorption (with any later settling of the surface), after the exchange, from the most strongly bound state that a separate search found, into which no path was calculated. Along the path alone it's 0.90 eV. Its own record lists a doubt.", "r²SCAN+rVV10": 1.2, "HSE06-D3(BJ)": 1.16, "rev-vdW-DF2": 1.0, "RPBE": 0.64, "ωB97M-V": 1.21}, {"member": "fluorinated α-Al₂O₃(0001), with 15.3 F per nm²", "note": "F* + SiCl(CH₃)₃ → Cl* + SiF(CH₃)₃. Si goes to a bridging F of the same Al atom. The path also pulls the metal atom from its site. The path's last stretch only trades one F for another, and may not be needed. Its path ends far above the lowest product."}], "agreement": {"margin": 0.03, "all methods but RPBE": {"on_each_member's_sign": {"agree": 2, "disagree": 0}, "on_each_pair's_order": {"agree": 0, "disagree": 0, "too_close_to_tell": 1}}, "all methods": {"on_each_member's_sign": {"agree": 2, "disagree": 0}, "on_each_pair's_order": {"agree": 0, "disagree": 0, "too_close_to_tell": 1}}, "HSE06-D3(BJ) against r²SCAN+rVV10": {"on_each_member's_sign": {"agree": 2, "disagree": 0}, "on_each_pair's_order": {"agree": 0, "disagree": 0, "too_close_to_tell": 1}, "mean_difference": 0.01, "mean_absolute_difference_as_percent_of_the_mean_size": 4.1, "mean_absolute_difference_in_changes_between_members_as_percent_of_their_mean_size": null}, "rev-vdW-DF2 against r²SCAN+rVV10": {"on_each_member's_sign": {"agree": 2, "disagree": 0}, "on_each_pair's_order": {"agree": 0, "disagree": 0, "too_close_to_tell": 1}, "mean_difference": -0.155, "mean_absolute_difference_as_percent_of_the_mean_size": 12.8, "mean_absolute_difference_in_changes_between_members_as_percent_of_their_mean_size": null}, "ωB97M-V against r²SCAN+rVV10": {"on_each_member's_sign": {"agree": 2, "disagree": 0}, "on_each_pair's_order": {"agree": 0, "disagree": 0, "too_close_to_tell": 1}, "mean_difference": 0.01, "mean_absolute_difference_as_percent_of_the_mean_size": 0.8, "mean_absolute_difference_in_changes_between_members_as_percent_of_their_mean_size": null}, "RPBE against r²SCAN+rVV10": {"on_each_member's_sign": {"agree": 2, "disagree": 0}, "on_each_pair's_order": {"agree": 0, "disagree": 0, "too_close_to_tell": 1}, "mean_difference": -0.34, "mean_absolute_difference_as_percent_of_the_mean_size": 28.1, "mean_absolute_difference_in_changes_between_members_as_percent_of_their_mean_size": null}}}, {"quantity": "the saddle's energy from the gas, in eV", "methods_and_checks": ["A model of a step in thermal atomic layer etching. Materials and reagents are varied systematically, so this pair needn't be a known or workable etch. A star marks what is bound to the surface. Each gas is the one written molecule, though some would condense or form dimers, as those of Al and Ga do strongly. Plane-wave PAW DFT on slabs in the DFT code, with no zero-point terms. A learned potential proposed the structures, r²SCAN+rVV10 converged them, and any other method is a single point on those. This sort missed our check against the temperatures at which chlorosilanes begin to exchange Cl for F on fluoride powders, which tests only an order. Over 14 cases, the path's highest point over the free reagent in r²SCAN+rVV10 put 16 of 22 like pairs (73%) in the measured order, where the mark was 75% and chance gives 50%. No other reagent or sort of surface was tested. Si(CH₃)₄, which doesn't react, lay above SiCl₄ on 5 of the 5 fluorides that have both values, where the mark was 5 of 6. No single step's measured barrier was found. RPBE has no dispersion term, so can put a state that dispersion binds, as it does a large adsorbed molecule, far too high. The methods' agreement is therefore also counted without it. A search with twice the effort and another seed led DFT to a highest saddle or a product over 0.1 eV lower in 8 of 28 repeated cases (by up to 1.19 eV), and to another sort of outcome in 3. On bare oxides alone, it found a lower one in 4 of 7. "], "members": [{"member": "amorphous Al₂O₃ with 7.2 F per nm²", "note": "F* + SiCl(CH₃)₃ → Cl* + SiF(CH₃)₃. Si goes to a terminal F of the same Al atom. It's on the prepared surface, which can rebuild to a lower form. Its own record lists a doubt.", "r²SCAN+rVV10": 0.11, "HSE06-D3(BJ)": 0.1, "rev-vdW-DF2": 0.2, "RPBE": 0.93, "ωB97M-V": 0.12}, {"member": "fluorinated α-Al₂O₃(0001), with 10.2 F per nm²", "note": "F* + SiCl(CH₃)₃ → Cl* + SiF(CH₃)₃. Si goes to a terminal F of the same Al atom. In r²SCAN+rVV10 this path's own products lie 0.2 eV above the saddle. It's on the prepared surface, which can rebuild to a lower form. Its own record lists a doubt.", "r²SCAN+rVV10": -0.36, "HSE06-D3(BJ)": -0.36, "rev-vdW-DF2": -0.24, "RPBE": 0.64, "ωB97M-V": -0.39}, {"member": "fluorinated α-Al₂O₃(0001), with 15.3 F per nm²", "note": "F* + SiCl(CH₃)₃ → Cl* + SiF(CH₃)₃. Si goes to a bridging F of the same Al atom. The path also pulls the metal atom from its site. The path's last stretch only trades one F for another, and may not be needed. Its path ends far above the lowest product."}], "agreement": {"margin": 0.03, "all methods but RPBE": {"on_each_member's_sign": {"agree": 2, "disagree": 0}, "on_each_pair's_order": {"agree": 1, "disagree": 0}}, "all methods": {"on_each_member's_sign": {"agree": 1, "disagree": 1}, "on_each_pair's_order": {"agree": 1, "disagree": 0}}, "HSE06-D3(BJ) against r²SCAN+rVV10": {"on_each_member's_sign": {"agree": 2, "disagree": 0}, "on_each_pair's_order": {"agree": 1, "disagree": 0}, "mean_difference": -0.005, "mean_absolute_difference_as_percent_of_the_mean_size": 2.1, "mean_absolute_difference_in_changes_between_members_as_percent_of_their_mean_size": 2.1}, "rev-vdW-DF2 against r²SCAN+rVV10": {"on_each_member's_sign": {"agree": 2, "disagree": 0}, "on_each_pair's_order": {"agree": 1, "disagree": 0}, "mean_difference": 0.105, "mean_absolute_difference_as_percent_of_the_mean_size": 44.7, "mean_absolute_difference_in_changes_between_members_as_percent_of_their_mean_size": 6.4}, "ωB97M-V against r²SCAN+rVV10": {"on_each_member's_sign": {"agree": 2, "disagree": 0}, "on_each_pair's_order": {"agree": 1, "disagree": 0}, "mean_difference": -0.01, "mean_absolute_difference_as_percent_of_the_mean_size": 8.5, "mean_absolute_difference_in_changes_between_members_as_percent_of_their_mean_size": 8.5}, "RPBE against r²SCAN+rVV10": {"on_each_member's_sign": {"agree": 1, "disagree": 1}, "on_each_pair's_order": {"agree": 1, "disagree": 0}, "mean_difference": 0.91, "mean_absolute_difference_as_percent_of_the_mean_size": 387.2, "mean_absolute_difference_in_changes_between_members_as_percent_of_their_mean_size": 38.3}}}, {"quantity": "the adsorption energy, in eV", "methods_and_checks": ["A model of a step in thermal atomic layer etching. Materials and reagents are varied systematically, so this pair needn't be a known or workable etch. A star marks what is bound to the surface. Each gas is the one written molecule, though some would condense or form dimers, as those of Al and Ga do strongly. Plane-wave PAW DFT on slabs in the DFT code, with no zero-point terms. A learned potential proposed the structures, r²SCAN+rVV10 converged them, and any other method is a single point on those. This sort missed our check against the temperatures at which chlorosilanes begin to exchange Cl for F on fluoride powders, which tests only an order. Over 14 cases, the path's highest point over the free reagent in r²SCAN+rVV10 put 16 of 22 like pairs (73%) in the measured order, where the mark was 75% and chance gives 50%. No other reagent or sort of surface was tested. Si(CH₃)₄, which doesn't react, lay above SiCl₄ on 5 of the 5 fluorides that have both values, where the mark was 5 of 6. No single step's measured barrier was found. RPBE has no dispersion term, so can put a state that dispersion binds, as it does a large adsorbed molecule, far too high. The methods' agreement is therefore also counted without it. A search with twice the effort and another seed led DFT to a highest saddle or a product over 0.1 eV lower in 8 of 28 repeated cases (by up to 1.19 eV), and to another sort of outcome in 3. On bare oxides alone, it found a lower one in 4 of 7. "], "members": [{"member": "amorphous Al₂O₃ with 7.2 F per nm²", "note": "F* + SiCl(CH₃)₃ → Cl* + SiF(CH₃)₃. It's on the prepared surface, which can rebuild to a lower form. Its own record lists a doubt.", "r²SCAN+rVV10": -0.84, "HSE06-D3(BJ)": -0.93, "rev-vdW-DF2": -0.78, "RPBE": -0.18, "ωB97M-V": -0.87}, {"member": "fluorinated α-Al₂O₃(0001), with 10.2 F per nm²", "note": "F* + SiCl(CH₃)₃ → Cl* + SiF(CH₃)₃. It's on the prepared surface, which can rebuild to a lower form. Its own record lists a doubt.", "r²SCAN+rVV10": -0.85, "HSE06-D3(BJ)": -0.86, "rev-vdW-DF2": -0.7, "RPBE": 0.17, "ωB97M-V": -0.86}, {"member": "fluorinated α-Al₂O₃(0001), with 15.3 F per nm²", "note": "F* + SiCl(CH₃)₃ → Cl* + SiF(CH₃)₃. Its own record lists a doubt.", "r²SCAN+rVV10": -0.32, "HSE06-D3(BJ)": -0.43, "rev-vdW-DF2": -0.29, "RPBE": 0.17, "ωB97M-V": -0.35}], "agreement": {"margin": 0.03, "all methods but RPBE": {"on_each_member's_sign": {"agree": 3, "disagree": 0}, "on_each_pair's_order": {"agree": 2, "disagree": 0, "too_close_to_tell": 1}}, "all methods": {"on_each_member's_sign": {"agree": 1, "disagree": 2}, "on_each_pair's_order": {"agree": 1, "disagree": 0, "too_close_to_tell": 2}}, "HSE06-D3(BJ) against r²SCAN+rVV10": {"on_each_member's_sign": {"agree": 3, "disagree": 0}, "on_each_pair's_order": {"agree": 2, "disagree": 0, "too_close_to_tell": 1}, "mean_difference": -0.07, "mean_absolute_difference_as_percent_of_the_mean_size": 10.4, "mean_absolute_difference_in_changes_between_members_as_percent_of_their_mean_size": 18.9}, "rev-vdW-DF2 against r²SCAN+rVV10": {"on_each_member's_sign": {"agree": 3, "disagree": 0}, "on_each_pair's_order": {"agree": 2, "disagree": 0, "too_close_to_tell": 1}, "mean_difference": 0.08, "mean_absolute_difference_as_percent_of_the_mean_size": 11.9, "mean_absolute_difference_in_changes_between_members_as_percent_of_their_mean_size": 22.6}, "ωB97M-V against r²SCAN+rVV10": {"on_each_member's_sign": {"agree": 3, "disagree": 0}, "on_each_pair's_order": {"agree": 2, "disagree": 0, "too_close_to_tell": 1}, "mean_difference": -0.0233, "mean_absolute_difference_as_percent_of_the_mean_size": 3.5, "mean_absolute_difference_in_changes_between_members_as_percent_of_their_mean_size": 3.8}, "RPBE against r²SCAN+rVV10": {"on_each_member's_sign": {"agree": 1, "disagree": 2}, "on_each_pair's_order": {"agree": 1, "disagree": 0, "too_close_to_tell": 2}, "mean_difference": 0.723, "mean_absolute_difference_as_percent_of_the_mean_size": 108.0, "mean_absolute_difference_in_changes_between_members_as_percent_of_their_mean_size": 100.0}}}, {"quantity": "the reaction energy, in eV", "methods_and_checks": ["A model of a step in thermal atomic layer etching. Materials and reagents are varied systematically, so this pair needn't be a known or workable etch. A star marks what is bound to the surface. Each gas is the one written molecule, though some would condense or form dimers, as those of Al and Ga do strongly. Plane-wave PAW DFT on slabs in the DFT code, with no zero-point terms. A learned potential proposed the structures, r²SCAN+rVV10 converged them, and any other method is a single point on those. This sort missed our check against the temperatures at which chlorosilanes begin to exchange Cl for F on fluoride powders, which tests only an order. Over 14 cases, the path's highest point over the free reagent in r²SCAN+rVV10 put 16 of 22 like pairs (73%) in the measured order, where the mark was 75% and chance gives 50%. No other reagent or sort of surface was tested. Si(CH₃)₄, which doesn't react, lay above SiCl₄ on 5 of the 5 fluorides that have both values, where the mark was 5 of 6. No single step's measured barrier was found. RPBE has no dispersion term, so can put a state that dispersion binds, as it does a large adsorbed molecule, far too high. The methods' agreement is therefore also counted without it. A search with twice the effort and another seed led DFT to a highest saddle or a product over 0.1 eV lower in 8 of 28 repeated cases (by up to 1.19 eV), and to another sort of outcome in 3. On bare oxides alone, it found a lower one in 4 of 7. "], "members": [{"member": "amorphous Al₂O₃ with 7.2 F per nm²", "note": "F* + SiCl(CH₃)₃ → Cl* + SiF(CH₃)₃. It's on the prepared surface, which can rebuild to a lower form. Its own record lists a doubt.", "r²SCAN+rVV10": -0.16, "HSE06-D3(BJ)": -0.18, "rev-vdW-DF2": -0.12, "RPBE": -0.05, "ωB97M-V": -0.17}, {"member": "fluorinated α-Al₂O₃(0001), with 10.2 F per nm²", "note": "F* + SiCl(CH₃)₃ → Cl* + SiF(CH₃)₃. It's on the prepared surface, which can rebuild to a lower form. Its own record lists a doubt.", "r²SCAN+rVV10": -0.19, "HSE06-D3(BJ)": -0.22, "rev-vdW-DF2": -0.15, "RPBE": -0.09, "ωB97M-V": -0.21}, {"member": "fluorinated α-Al₂O₃(0001), with 15.3 F per nm²", "note": "F* + SiCl(CH₃)₃ → Cl* + SiF(CH₃)₃. The surface after is in the lowest form that was found with the ligand on that atom, and not the path's own. Its own record lists a doubt.", "r²SCAN+rVV10": 0.75, "rev-vdW-DF2": 0.74, "RPBE": 0.95, "HSE06-D3(BJ)": 0.65, "ωB97M-V": 0.69}], "agreement": {"margin": 0.03, "all methods but RPBE": {"on_each_member's_sign": {"agree": 3, "disagree": 0}, "on_each_pair's_order": {"agree": 2, "disagree": 0, "too_close_to_tell": 1}}, "all methods": {"on_each_member's_sign": {"agree": 3, "disagree": 0}, "on_each_pair's_order": {"agree": 2, "disagree": 0, "too_close_to_tell": 1}}, "HSE06-D3(BJ) against r²SCAN+rVV10": {"on_each_member's_sign": {"agree": 3, "disagree": 0}, "on_each_pair's_order": {"agree": 2, "disagree": 0, "too_close_to_tell": 1}, "mean_difference": -0.05, "mean_absolute_difference_as_percent_of_the_mean_size": 13.6, "mean_absolute_difference_in_changes_between_members_as_percent_of_their_mean_size": 8.5}, "rev-vdW-DF2 against r²SCAN+rVV10": {"on_each_member's_sign": {"agree": 3, "disagree": 0}, "on_each_pair's_order": {"agree": 2, "disagree": 0, "too_close_to_tell": 1}, "mean_difference": 0.0233, "mean_absolute_difference_as_percent_of_the_mean_size": 8.2, "mean_absolute_difference_in_changes_between_members_as_percent_of_their_mean_size": 5.3}, "ωB97M-V against r²SCAN+rVV10": {"on_each_member's_sign": {"agree": 3, "disagree": 0}, "on_each_pair's_order": {"agree": 2, "disagree": 0, "too_close_to_tell": 1}, "mean_difference": -0.03, "mean_absolute_difference_as_percent_of_the_mean_size": 8.2, "mean_absolute_difference_in_changes_between_members_as_percent_of_their_mean_size": 5.3}, "RPBE against r²SCAN+rVV10": {"on_each_member's_sign": {"agree": 3, "disagree": 0}, "on_each_pair's_order": {"agree": 2, "disagree": 0, "too_close_to_tell": 1}, "mean_difference": 0.137, "mean_absolute_difference_as_percent_of_the_mean_size": 37.3, "mean_absolute_difference_in_changes_between_members_as_percent_of_their_mean_size": 10.6}}}]}